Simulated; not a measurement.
{"formula": "Ca3B2N4", "space_group": "Pnnm", "property": "point defect", "of": {"defect": "B on N's site", "site": ["N", "4g", 0.0773, 0.7457, 0]}, "method": {"name": "r²SCAN supercell at one k-point, searched from several starting structures in PBEsol, corrected for its size, and set against HSE06's band edges", "program": "VASP 6.6.1, with our DFT code for the band edges and the permittivity, and pydefect 0.10.1 for the correction"}, "notes": ["Only the nearest neighbours are listed, so longer bonds may be left out.", "The remaining notes are on the crystal's structure and ground state.", "The gap in r²SCAN is typically 20 to 30% too narrow, by our tests."], "caution": "Some of these results are doubtful; see the notes after them.", "values": {"stable_charges": null, "transition_levels": null, "formation_energy_with_fermi_level_at_valence_band_top_eV": null, "formation_energy_with_fermi_level_in_mid_gap_eV": null}, "structure": {"cell": {"a": 7.354, "b": 10.429, "c": 10.191}, "sites": [["Ca", "2a", 0, 0, 0], ["Ca", "2b", 0, 0, 0.5], ["Ca", "2c", 0, 0.5, 0], ["Ca", "4g", 0.2471, 0.2416, 0], ["Ca", "8h", 0.0096, 0.7394, 0.2536], ["B", "4g", 0.259, 0.7399, 0], ["B", "8h", 0.238, 0.0043, 0.2553], ["N", "4g", 0.0773, 0.7457, 0], ["N", "4g", 0.4392, 0.728, 0], ["N", "8h", 0.2067, 0.1031, 0.1762], ["N", "8h", 0.2337, 0.4082, 0.1602]], "relaxed_in": "r²SCAN", "starting_structure": "a calculated one from the Alexandria database"}, "ground_state": {"method": "r²SCAN", "program": "our DFT code", "energy_above_hull_meV_per_atom": 0, "magnetic_order": "none"}, "notes_on_the_results": {"notes": ["Charges from +2 to −2 were calculated, in a supercell of 108 atoms whose images lie 12.6 Å apart. There, at one mean-value k-point, away from Γ, VASP relaxed 16 defect structures with PBEsol, and then, with r²SCAN, the best at each charge that the defect held. A relaxation stops, often at its first step in the second functional, once it is predicted to gain under 4 meV more in the first or 8 meV in the second, and that gain is counted. One that runs out of steps may have up to 50 meV left. The size correction (after Kumagai and Oba) uses a static permittivity of 13.5 to 14.4 by axis. Of three sites it is on the one that is lowest at a charge of −2, by 0.05 and 0.27 eV in PBEsol. Its other charges were started only there, and on another site its levels may differ. Of the four sites that N has, only three were calculated.", "The band edges are HSE06's, by our DFT code, 3.6 eV apart. Aligned by the mean electrostatic potential, HSE06's valence-band top lies 0.49 eV below r²SCAN's, and its conduction-band bottom 0.17 eV above r²SCAN's, whose gap is 2.90 eV with the supercell's settings. Unless it is said below, a deep level stays put while those edges move, so its depth changes by that edge's shift.", "The defect's levels aren't settled, since at a charge of +1 a run didn't finish or didn't settle.", "The study goes on without counting those runs of the defect, so none of the numbers below is settled. As the Fermi level rises through the gap, the defect's charge goes from +2 to +1, then −1, then −2. (+2/+1) lies 1.87 eV above the valence-band top and 1.70 eV below the conduction-band bottom: its electron traps itself on and around one B (one with 1 N neighbour). That comes from the closed shell's own orbital, counted from the band edge, which avoids the self-interaction that spreads such a carrier. This level moves with that edge, so HSE06's shift is no part of its depth. (+1/−1) isn't settled: it comes out 2.23 eV above the valence-band top and 1.34 eV below the conduction-band bottom, but would move towards the trapped electron's level by as much as that one is too deep, divided by its change of charge. The crossing (+2/−1) doesn't depend on that, and lies 2.11 eV above the valence-band top. (−1/−2) lies 2.86 eV above the valence-band top and 0.71 eV below the conduction-band bottom.", "At a charge of −2, it has 1 B at 1.51 Å, where N had 1 B at 1.34 Å. At a charge of −1, with one unpaired electron and 50% of the atoms' spin on one B, it has 1 B at 1.53 Å, where N had 1 B at 1.34 Å. At a charge of +2, it has 1 N at 1.48 Å and 1 B at 1.65 Å, where N had 1 B at 1.34 Å, and lies 0.9 Å off the site, and one B atom has moved 1.6 Å off its site. At a charge of +1 the defect has the trapped electron. 37% of its orbital is on one B, with 26% on one N nearby. The B's bond to N, of 1.48 Å, lengthens by 0.19 Å. Farther out, one Ca at 3.39 Å moves most, by 0.24 Å.", "Formation energy, not settled: 2.80 eV with the Fermi level in mid-gap (−0.77 eV at the valence-band top and 1.28 eV at the conduction-band bottom), under the conditions of growth that favour the defect most, with chemical potentials, counted from the elements at 0 K, of −0.58 eV for B and −2.76 eV for N, in equilibrium with solid Ca₃BN₃ from the Materials Project and solid CaB₄ from the Materials Project. Under the conditions that favour it least, it costs 3.46 eV more. Where the energy is below zero, the defect would form until it had moved the Fermi level.", "At a charge of +1 the defect can capture a hole from the valence-band top, which frees 1.87 eV. Its luminescence isn't settled, since its levels aren't, so these numbers are only for information. The atoms then move, by 2.4 amu^½ Å in mass-weighted distance, and give 0.95 eV to phonons, so the emission peaks at 0.92 eV. Of that relaxation, 0.29 eV is the correction for the cell's size, mostly for the ions' polarisation beyond it. The motion and its forces are only those within the cell. By the forces that set off that motion, the phonons' mean energy is 73 meV, and so the Huang–Rhys factor is 13. That makes the band 0.62 eV wide at half its height in the cold, and 0.66 eV at 300 K. The two states' parabolas cross 0.22 eV up, which is the classical barrier to capture without light. Any error in HSE06's gap passes into these energies.", "At a charge of +1 at least one starting structure didn't settle, or rearranged the whole cell, and is left out.", "Another form of this crystal is 3 meV per atom lower, so this one may be unstable to a distortion that this supercell can't hold."], "on_the_method": {"known_error": "This sort of defect wasn't checked systematically, but donors' levels deeper than 0.1 eV were 0.4 eV from measured ones on average, and anion vacancies' 0.6 eV; formation energies were 0.5 eV off for Schottky and Frenkel pairs, nearly all in halides, and a like calculation of neutral oxygen vacancies was 0.8 eV off."}}, "run_times": {"this_property": ["Our DFT code, r²SCAN single point (54 atoms, 3×3×3 k-mesh): 15 s on 16 vCPUs (AMD EPYC).", "Our DFT code, HSE06 single point (54 atoms, 3×3×3 k-mesh): 4.8 min on 32 vCPUs (AMD EPYC).", "Our DFT code, r²SCAN single point with band energies (54 atoms, 36 k-points, bands at 4 k-points): 28 s on 16 vCPUs (AMD EPYC).", "Our DFT code, r²SCAN DFPT Γ-point phonons, permittivity and Born charges with their ground state (54 atoms, 24 k-points, further k-points of its own for the field's response): 4.8 min on 16 vCPUs (AMD EPYC).", "pydefect, finite-size charge corrections, 26 runs: 2 to 4 s each on 4 vCPUs, summing to 68 s.", "Its runs, timed or not, include those on the perfect crystal, and any on an element, but not those behind its hull of competing phases."]}}